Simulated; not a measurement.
{"formula": "Ti5Fe4Pd", "space_group": "P4/mmm", "property": "orbital make-up of the electronic states", "method": {"name": "r²SCAN, with Löwdin's projections of the states", "program": "our DFT code", "known_error": "In our tests on 61 crystals, our DFT code and VASP agreed within 0.05 eV on a centre and 1 point on a share nine times in ten, but another choice of orbitals often changes a share by 10 to 60% of itself, and typically moves a centre by 0.1 eV, or by 0.3 for an early metal's d and 0.7 for a metal's p."}, "notes": ["Our DFT code projects the states on free atoms' orbitals, made orthogonal by Löwdin's method, and our own script averages over energy, so counts and shares are approximate.", "A shell's centre is the mean energy of the middle 80% of its filled states, over all its element's atoms, and its marks are the means around their 10% and 90% points. Its count includes its share of the bonds, so a formally empty shell has one too.", "Energies are from the Fermi level, and states are counted down to −12 eV, or −17 for Ti 3d. A shell may have gaps between its marks, so its centre is a mean and needn't be a level. Weight in a distant band can pull a mark far out, and the centre too.", "Densities of states are of both spins, and are converged to about 5%, except beside narrow peaks and in dips. Those at the Fermi level are averaged over about 0.1 eV, so beside a steep edge they take in its tail.", "The rest of the states lies in shells that aren't named, such as most elements' outer s, or in no orbital, as between the atoms. Most metals' empty p shells aren't projected on, so their neighbours' counts and shares take in part of that weight.", "The remaining notes are on the crystal's structure and ground state.", "r²SCAN puts the magnetic metals Cr, Fe and Co too low in energy beside many of their compounds, so one that has been made can seem unstable, most of all where that element is among its competing phases.", "r²SCAN can give a metal moments that are too large, or that the real one lacks, and can choose the wrong order."], "caution": "The crystal's structure or ground state is in some doubt; see the notes after the results.", "values": {"filled_shells": {"Ti 3d": {"electrons_per_atom": 2.9, "centre_eV": -2.07, "lower_mark_eV": -4.0, "upper_mark_eV": -0.6}, "Fe 3d": {"electrons_per_atom": 6.9, "centre_eV": -2.06, "lower_mark_eV": -3.4, "upper_mark_eV": -0.7}, "Pd 4d": {"electrons_per_atom": 9.2, "centre_eV": -4.0, "lower_mark_eV": -5.1, "upper_mark_eV": -2.4}}, "states_at_the_fermi_level_per_eV_per_atom": 0.66, "mean_states_per_eV_per_atom_in_ranges_from_the_fermi_level": {"−1.5 to 0 eV": 1.02, "−0.3 to 0 eV": 0.68, "0 to 0.3 eV": 0.66, "0 to 1.5 eV": 0.95}, "shares_at_the_fermi_level_percent": {"Fe 3d": 40, "Ti 3d": 37, "Pd 4d": 5, "the rest": 17}, "states_at_the_fermi_level_per_eV_per_atom_of_its_element": {"Ti 3d": 0.49, "Fe 3d": 0.66, "Pd 4d": 0.33}}, "structure": {"cell": {"a": 2.996, "c": 15.407}, "sites": [["Ti", "1a", 0, 0, 0], ["Ti", "2g", 0, 0, 0.1935], ["Ti", "2g", 0, 0, 0.3853], ["Fe", "2h", 0.5, 0.5, 0.0977], ["Fe", "2h", 0.5, 0.5, 0.2946], ["Pd", "1d", 0.5, 0.5, 0.5]], "relaxed_in": "r²SCAN", "starting_structure": "a calculated one from the Alexandria database"}, "ground_state": {"method": "r²SCAN", "program": "our DFT code", "energy_above_hull_meV_per_atom": 9, "magnetic_order": "antiferromagnetic", "kind_of_order_is_decided_in_this_method": false}, "notes_on_the_results": {"notes": ["Within 1.5 eV of the Fermi level the density of states, per eV and atom and averaged over about 0.1 eV, is highest (1.47) at the lower end of that range. Within 1.5 eV of the Fermi level it is lowest (0.63) at +0.30 eV.", "The remaining notes are on the crystal's structure and ground state.", "The magnetic order is undecided, since the lowest states are too close to rank with confidence."]}, "run_times": {"this_property": ["Our DFT code, r²SCAN single point with density of states, 2 runs (20 atoms, 1,452-point k-mesh for the density of states, spin-polarised): 3.4 min (432 k-points) and 5.6 min (972 k-points) on 16 vCPUs (AMD EPYC)."]}}